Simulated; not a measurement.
{"formula": "BaPb2O2Te", "space_group": "P2_1/m", "property": "spin–orbit splittings at the band edges", "method": {"name": "r²SCAN with spin–orbit coupling", "program": "dft", "known_error": "In our tests on 11 semiconductors with no atom heavier than tellurium, r²SCAN's split-off energies were typically 5% under the measured ones (in Carrier and Wei, arXiv:cond-mat/0403409), while its gaps are usually too narrow, and its spin splittings have had only one test against measurement (Sakano et al., arXiv:1205.3005)."}, "notes": ["The bands, and so the gap, were made self-consistent with spin–orbit coupling, with no atom moved.", "The crystal has an inversion, which with time reversal keeps every level twofold, so no band's spins are split.", "Coordinates of k are in the reciprocal axes of the conventional cell.", "The remaining notes are on the crystal's structure and ground state.", "Without spin–orbit coupling, the gap in r²SCAN+rVV10 of a compound of Pb, Bi or Po can be far wider than the real one, as it is in PbTe and Bi₂Te₃.", "With spin–orbit coupling a gap in r²SCAN+rVV10 is usually too narrow, so it needn't be nearer the real one than the gap without."], "values": {"r²SCAN_gap_without_the_coupling_eV": 1.87, "r²SCAN_gap_with_the_coupling_eV": 1.66, "valence_top_at": "near k = (0.01, 0.45, −0.33)", "conduction_bottom_at": "near k = (0.27, 0.19, −0.53)", "valence_spin_splitting_meV": 0, "valence_spin_splitting_coefficient_α_eV_Å": 0, "conduction_spin_splitting_meV": 0, "conduction_spin_splitting_coefficient_α_eV_Å": 0}, "structure": {"cell": {"a": 7.208, "b": 6.157, "c": 7.301, "beta": 103.8}, "sites": [["Ba", "2e", 0.1696, 0.25, 0.435], ["Pb", "2e", 0.0929, 0.25, 0.9129], ["Pb", "2e", 0.6395, 0.25, 0.1919], ["O", "4f", 0.1306, 0.5039, 0.7144], ["Te", "2e", 0.6552, 0.25, 0.7606]], "relaxed_in": "r²SCAN+rVV10", "starting_structure": "a calculated one from the Alexandria database"}, "ground_state": {"method": "r²SCAN+rVV10", "program": "dft", "energy_above_hull_meV_per_atom": 0, "magnetic_order": "none"}, "notes_on_the_results": {"notes": ["Without the coupling, neither edge is a threefold level that lies clear of the other bands, so no split-off energy is given."]}, "run_times": {"this_property": ["r²SCAN single point, 2 runs (12 atoms): 14 s (36 k-points) and 44 s (120 k-points) on 4 vCPUs (Intel Xeon).", "r²SCAN single point with band energies, 3 runs (12 atoms, 36 k-points): from 6 s (bands at 68 k-points) to 14 s (bands at 92 k-points) on 16 vCPUs, summing to 29 s.", "r²SCAN single point with band energies (12 atoms, 36 k-points, bands at 45 k-points): 33 s on 4 vCPUs (Intel Xeon).", "r²SCAN+SOC single point with band energies (12 atoms, 36 k-points, with a search for the band edges over many further k-points): 36 s on 16 vCPUs (Intel Xeon).", "Together these used 23 vCPU-minutes."]}}